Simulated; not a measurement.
{"formula": "Cs2Ac2PaS6", "space_group": "C2/m", "property": "orbital make-up of the electronic states", "method": {"name": "r²SCAN+rVV10, with Löwdin's projections of the states", "program": "our DFT code", "known_error": "In our tests on 61 crystals, our DFT code and VASP agreed within 0.05 eV on a centre and 1 point on a share nine times in ten, but another choice of orbitals often changes a share by 10 to 60% of itself, and typically moves a centre by 0.1 eV, or by 0.3 for an early metal's d and 0.7 for a metal's p."}, "notes": ["Our DFT code projects the states on free atoms' orbitals, made orthogonal by Löwdin's method, and our own script averages over energy, so counts and shares are approximate.", "A shell's centre is the mean energy of the middle 80% of its filled states, over all its element's atoms, and its marks are the means around their 10% and 90% points. Its count includes its share of the bonds, so a formally empty shell has one too.", "Energies are from the valence-band top, and states are counted down to −12 eV, or −17 for Cs 5p, Ac 6d, Pa 6d and S 3p. A shell may have gaps between its marks, so its centre is a mean and needn't be a level. Weight in a distant band can pull a mark far out, and the centre too.", "In reality the 5f states of Pa are much changed by spin–orbit coupling and by correlation, which are left out, so their figures are only a rough guide.", "The shares of the highest filled and the lowest empty state are means over any states that are degenerate with them. Those within 0.3 eV can differ, since a flatter band nearby can outweigh that state.", "The rest of the states lies in shells that aren't named, such as most elements' outer s, or in no orbital, as between the atoms. Most metals' empty p shells aren't projected on, so their neighbours' counts and shares take in part of that weight.", "The empty d shell of Cs isn't projected on, so the other atoms' shares take in part of that weight.", "The d shells of Ac and Pa are wide enough to take in part of the neighbours' states, so their weight in the filled states can be too high.", "The f shell of Ac is empty in the free atom, so its count is mixed in from other states, and its weight in the filled states depends much on the projection.", "These states are calculated without spin–orbit coupling, which would split Cs 5p.", "The remaining notes are on the crystal's structure and ground state.", "Few compounds of Pa have been made, so a missing competing phase is likelier than usual.", "A partly filled 5f shell has several states in r²SCAN, and a calculation can end in one that is up to 0.1 eV per atom above the lowest, with another gap and another ranking of the magnetic orders.", "r²SCAN puts the filled 5f levels of protactinium too high and the empty ones too low, so the real gap may be much wider than r²SCAN's.", "With spin–orbit coupling a gap in r²SCAN+rVV10 is usually too narrow, so it needn't be nearer the real one than the gap without.", "r²SCAN+rVV10 can choose the wrong magnetic order, or give one to a crystal that really has none."], "caution": "The crystal's structure or ground state is in some doubt; see the notes after the results.", "values": {"filled_shells": {"Cs 5p": {"electrons_per_atom": 6.0, "centre_eV": -9.67, "lower_mark_eV": -9.9, "upper_mark_eV": -9.5}, "Ac 6d": {"electrons_per_atom": 1.7, "centre_eV": null, "lower_mark_eV": null, "upper_mark_eV": -2.9}, "Ac 5f": {"electrons_per_atom": 0.4, "centre_eV": -3.05, "lower_mark_eV": -4.3, "upper_mark_eV": -2.4}, "Pa 6d": {"electrons_per_atom": 2.3, "centre_eV": null, "lower_mark_eV": null, "upper_mark_eV": -3.2}, "Pa 5f": {"electrons_per_atom": 1.8, "centre_eV": -1.23, "lower_mark_eV": -3.1, "upper_mark_eV": 0.0}, "S 3p": {"electrons_per_atom": 4.7, "centre_eV": -3.26, "lower_mark_eV": -4.3, "upper_mark_eV": -2.5}}, "shares_within_0.3_eV_of_the_valence_band_top_percent": {"Pa 5f": 96, "Ac 6d": 2, "S 3p": 1, "the rest": 1}, "shares_within_0.3_eV_of_the_conduction_band_bottom_percent": {"Pa 5f": 55, "Ac 6d": 24, "S 3p": 6, "Pa 6d": 4, "Ac 5f": 2, "the rest": 9}, "shares_of_the_highest_filled_state_percent": {"Pa 5f": 99, "Ac 5f": 1}, "shares_of_the_lowest_empty_state_percent": {"Ac 6d": 49, "Pa 6d": 19, "S 3p": 10, "Ac 5f": 1, "the rest": 22}, "other_spins_edge_below_the_valence_band_top_eV": 2.27, "other_spins_edge_above_the_conduction_band_bottom_eV": 0.08, "top_and_bottom_have_opposite_spins": false}, "structure": {"cell": {"a": 7.528, "b": 12.892, "c": 8.509, "beta": 107.23}, "sites": [["Cs", "4g", 0, 0.1706, 0], ["Ac", "4h", 0, 0.3347, 0.5], ["Pa", "2c", 0, 0, 0.5], ["S", "4i", 0.2434, 0, 0.3146], ["S", "8j", 0.2165, 0.1566, 0.6842]], "relaxed_in": "r²SCAN+rVV10", "starting_structure": "a calculated one from the Alexandria database"}, "ground_state": {"method": "r²SCAN+rVV10", "program": "our DFT code", "energy_above_hull_meV_per_atom": 53, "magnetic_order": "ferromagnetic", "kind_of_order_is_decided_in_this_method": false}, "notes_on_the_results": {"notes": ["Part of Ac 6d lies far down, among the s bands, which pull its lower mark down to −13.0 eV, and can pull its centre too, which comes out at −5.08 eV, so neither is given as a value.", "Part of Pa 6d lies far down, among the s bands, which pull its lower mark down to −13.2 eV, and can pull its centre too, which comes out at −5.34 eV, so neither is given as a value.", "The highest energy at which Cs 5p holds most of the states is −9.45 eV, and the next band begins 4.70 eV above that.", "The remaining notes are on the crystal's structure and ground state.", "The ground state's moments on protactinium are the spins alone, without the orbital moments that spin–orbit coupling brings. The real moments on protactinium, and their order, may be quite different, or they may vanish.", "The magnetic order is undecided, since the lowest states are too close to rank with confidence. The spins lie 7.5 Å or more apart and hardly couple, so they would be paramagnetic at all but the lowest temperatures."]}, "run_times": {"this_property": ["Our DFT code, r²SCAN+rVV10 single point with density of states (11 atoms, 100 k-points, 567-point k-mesh for the density of states, spin-polarised): 3.0 min on 16 vCPUs (Intel Xeon)."]}}